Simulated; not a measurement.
{"formula": "SrGa2(SeO3)4", "space_group": "P-1", "property": "electric field gradients and quadrupole couplings", "method": {"name": "r²SCAN", "program": "dft", "known_error": "In our tests on 74 crystals, 83 quadrupole couplings of various elements lay typically 10% from the measured ones, and within 25% four times in five, though small ones can be far off."}, "notes": ["The gradients are for atoms at rest. Vzz is the tensor's principal value of largest size. A coupling is the size of eQVzz/h, for the isotope's tabulated quadrupole moment Q (Stone, IAEA, INDC(NDS)-0833, 2021). A site's number counts its element's sites in the structure's order.", "The remaining notes are on the crystal's structure and ground state.", "The gap in r²SCAN is typically 20 to 30% too narrow, by our tests."], "values": {"sites": {"Sr": {"Vzz_1e21_V_per_m2": 2.8, "asymmetry": 0.49, "isotope": "87Sr", "quadrupole_coupling_size_MHz": 20.6, "highest_NQR_line_MHz": 3.37}, "Ga1": {"Vzz_1e21_V_per_m2": -0.96, "asymmetry": 0.23, "Vzz_axis": "at 64° to its shortest bond (to O)", "isotope": "69Ga", "quadrupole_coupling_size_MHz": 3.96, "highest_NQR_line_MHz": 2.0}, "Ga2": {"Vzz_1e21_V_per_m2": 2.11, "asymmetry": 0.62, "Vzz_axis": "at 84° to its shortest bond (to O)", "isotope": "69Ga", "quadrupole_coupling_size_MHz": 8.74, "highest_NQR_line_MHz": 4.64}, "Ga3": {"Vzz_1e21_V_per_m2": -5.15, "asymmetry": 0.37, "Vzz_axis": "towards a neighbouring O", "isotope": "69Ga", "quadrupole_coupling_size_MHz": 21.3, "highest_NQR_line_MHz": 10.9}, "Se1": {"Vzz_1e21_V_per_m2": -35.8, "asymmetry": 0.09}, "Se2": {"Vzz_1e21_V_per_m2": -36.5, "asymmetry": 0.13}, "Se3": {"Vzz_1e21_V_per_m2": -35.0, "asymmetry": 0.04}, "Se4": {"Vzz_1e21_V_per_m2": -35.6, "asymmetry": 0.06}, "O1": {"Vzz_1e21_V_per_m2": 14.9, "asymmetry": 0.16, "isotope": "17O", "quadrupole_coupling_size_MHz": 9.25, "highest_NQR_line_MHz": 2.76}, "O2": {"Vzz_1e21_V_per_m2": 14.9, "asymmetry": 0.21, "isotope": "17O", "quadrupole_coupling_size_MHz": 9.2, "highest_NQR_line_MHz": 2.74}, "O3": {"Vzz_1e21_V_per_m2": 13.0, "asymmetry": 0.49, "isotope": "17O", "quadrupole_coupling_size_MHz": 8.03, "highest_NQR_line_MHz": 2.31}, "O4": {"Vzz_1e21_V_per_m2": 13.2, "asymmetry": 0.57, "isotope": "17O", "quadrupole_coupling_size_MHz": 8.15, "highest_NQR_line_MHz": 2.31}, "O5": {"Vzz_1e21_V_per_m2": 13.9, "asymmetry": 0.51, "isotope": "17O", "quadrupole_coupling_size_MHz": 8.63, "highest_NQR_line_MHz": 2.48}, "O6": {"Vzz_1e21_V_per_m2": 13.5, "asymmetry": 0.52, "isotope": "17O", "quadrupole_coupling_size_MHz": 8.36, "highest_NQR_line_MHz": 2.4}, "O7": {"Vzz_1e21_V_per_m2": 14.8, "asymmetry": 0.27, "isotope": "17O", "quadrupole_coupling_size_MHz": 9.15, "highest_NQR_line_MHz": 2.71}, "O8": {"Vzz_1e21_V_per_m2": 14.0, "asymmetry": 0.27, "isotope": "17O", "quadrupole_coupling_size_MHz": 8.66, "highest_NQR_line_MHz": 2.56}, "O9": {"Vzz_1e21_V_per_m2": 14.2, "asymmetry": 0.22, "isotope": "17O", "quadrupole_coupling_size_MHz": 8.82, "highest_NQR_line_MHz": 2.62}, "O10": {"Vzz_1e21_V_per_m2": 14.3, "asymmetry": 0.35, "isotope": "17O", "quadrupole_coupling_size_MHz": 8.85, "highest_NQR_line_MHz": 2.59}, "O11": {"Vzz_1e21_V_per_m2": 14.0, "asymmetry": 0.33, "isotope": "17O", "quadrupole_coupling_size_MHz": 8.69, "highest_NQR_line_MHz": 2.55}, "O12": {"Vzz_1e21_V_per_m2": 14.3, "asymmetry": 0.29, "isotope": "17O", "quadrupole_coupling_size_MHz": 8.84, "highest_NQR_line_MHz": 2.61}}}, "structure": {"cell": {"a": 5.148, "b": 6.886, "c": 14.879, "alpha": 85.79, "beta": 89.32, "gamma": 84.36}, "sites": [["Sr", "2i", 0.0725, 0.0067, 0.2507], ["Ga", "1a", 0, 0, 0], ["Ga", "1b", 0, 0, 0.5], ["Ga", "2i", 0.466, 0.4982, 0.249], ["Se", "2i", 0.0325, 0.5559, 0.6218], ["Se", "2i", 0.0372, 0.4445, 0.8797], ["Se", "2i", 0.4617, 0.1975, 0.5856], ["Se", "2i", 0.4849, 0.1961, 0.0834], ["O", "2i", 0.0015, 0.282, 0.9688], ["O", "2i", 0.0705, 0.7148, 0.5316], ["O", "2i", 0.121, 0.6516, 0.2061], ["O", "2i", 0.1927, 0.6519, 0.7073], ["O", "2i", 0.2027, 0.063, 0.6043], ["O", "2i", 0.2166, 0.9286, 0.8933], ["O", "2i", 0.2864, 0.3843, 0.3521], ["O", "2i", 0.2944, -0.0113, 0.4166], ["O", "2i", 0.2994, 1.0039, 0.081], ["O", "2i", 0.3606, 0.3929, 0.8561], ["O", "2i", 0.3972, 0.2542, 0.1907], ["O", "2i", 0.4958, 0.7514, 0.3051]], "relaxed_in": "r²SCAN", "starting_structure": "a calculated one from the Open Quantum Materials Database"}, "ground_state": {"method": "r²SCAN", "program": "dft", "energy_above_hull_meV_per_atom": 0, "magnetic_order": "none"}, "notes_on_the_results": {"notes": ["By Löwdin's projections, Ga1's p orbital along the axis of Vzz holds 0.45 electrons, and the two across it 0.44 each on average; Ga2's p orbital along the axis of Vzz holds 0.44 electrons, and the two across it 0.45 each on average; Ga3's p orbital along the axis of Vzz holds 0.45 electrons, and the two across it 0.43 each on average. These counts move charge from anions to cations, so they compare only between sites with like neighbours, and to about 0.03 electron. In our tests an imbalance of under 0.2 electron followed the gradient poorly."]}, "run_times": {"this_property": ["r²SCAN single point with electric field gradients (38 atoms, 80 k-points): 24 s on 16 vCPUs (AMD EPYC).", "r²SCAN single point (38 atoms, 80 k-points): 42 s on 16 vCPUs (AMD EPYC).", "Together these used 18 vCPU-minutes."]}}